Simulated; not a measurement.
{"formula": "Na3CeSm2S6", "space_group": "C2/m", "property": "relaxed structure and formation energy", "method": {"name": "r²SCAN", "program": "our DFT code", "known_error": "On compounds of trivalent lanthanides with 4f in the core in our tests, it missed measured volumes by 1.5% and five formation enthalpies by 0.1 eV per atom on average. Its competing phases and elements may have used any of our builds. Put on one zero, their energies agreed within 0.13 meV per atom in nine of ten, but about one magnetic run in fifty ended in another state."}, "notes": ["A learned potential took the relaxation's first steps, and DFT finished it. No distortion of lower symmetry was looked for, except any that an order of spins or orbitals brings, so the crystal may be unstable against one.", "The hull is built from a list of measured and predicted phases of these elements, in the same method. Most of those were relaxed by a learned potential and then loosely by DFT, which in a few left the potential's cell as it was.", "A label such as Na1 counts that element's sites, in the structure's order.", "Our list of phases has no other structure of this formula, so none was compared.", "Sm is calculated as trivalent, with its 4f electrons held in the core, so their moment and levels are left out. Its PAW file is pslibrary's, regenerated with an added f projector that was set by agreement with VASP.", "Beside the open 4f shell of trivalent Ce, Eu or Yb, the gap in r²SCAN usually opens at the 4f levels, and was 4 to 8 times too narrow in our tests on five oxides.", "r²SCAN can choose the wrong magnetic order, or give one to a crystal that really has none.", "The moment on Ce is the spin alone, without the orbital moment, which opposes the spin and is usually larger."], "caution": "Some of these results are doubtful; see the notes after them.", "structure": {"cell": {"a": 7.099, "b": 12.296, "c": 7.039, "beta": 109.65}, "sites": [["Na", "2a", 0, 0, 0], ["Na", "4g", 0, 0.3332, 0], ["Ce", "2d", 0, 0.5, 0.5], ["Sm", "4h", 0, 0.1667, 0.5], ["S", "4i", 0.24, 0, 0.7338], ["S", "8j", 0.2467, 0.3311, 0.7332]], "relaxed_in": "r²SCAN", "before_relaxation": {"source": "a calculated one from the Alexandria database", "space_group": "C2/m", "cell": {"a": 7.101, "b": 12.299, "c": 7.084, "beta": 109.52}, "sites": [["Na", "2a", 0, 0, 0], ["Na", "4g", 0, 0.3329, 0], ["Ce", "2d", 0, 0.5, 0.5], ["Sm", "4h", 0, 0.1666, 0.5], ["S", "4i", 0.2416, 0, 0.7317], ["S", "8j", 0.245, 0.3322, 0.7315]]}}, "values": {"formation_energy_eV_per_atom": -2.102, "energy_above_hull_meV_per_atom": 1, "band_gap_eV": 0.74, "gap_is_direct": true, "least_direct_gap_eV": 0.74, "density_g_per_cm3": 4.03, "volume_Å3_per_atom": 24.11, "magnetic_order_without_the_4f_moments_of_Sm": "ferromagnetic", "kind_of_order_is_decided_in_this_method": false, "net_moment_without_the_4f_moments_of_Sm_μB_per_formula_unit": 1.0, "dimensions_of_bonding": 3, "is_polar": false, "nearest_neighbours_Å": {"Sm–S": 2.81, "Ce–S": 2.85, "Na–S": 2.93}, "neighbours": {"Na1": "6 S (2 at 2.93 and 4 at 2.97 Å) [NaS₆ octahedron]", "Na2": "6 S (2 at 2.93 and 4 at 2.97 Å) [NaS₆ octahedron]", "Ce": "6 S (4 at 2.85 and 2 at 2.86 Å) [CeS₆ octahedron, angles 87 to 93°]", "Sm": "6 S (4 at 2.81 and 2 at 2.82 Å) [SmS₆ octahedron, angles 86 to 93°]", "S1": "2 Sm at 2.82 Å, 1 Ce at 2.86 Å and 3 Na (1 at 2.93 and 2 at 2.97 Å)", "S2": "2 Sm at 2.81 Å, 1 Ce at 2.85 Å and 3 Na (1 at 2.93 and 2 at 2.97 Å)"}, "lowest_mixture_of_other_formulas": [{"formula": "NaSmS2", "space_group": "R-3m", "share_of_atoms": 0.667, "formation_energy_eV_per_atom": -2.107, "structure_is_from": "the Materials Project"}, {"formula": "NaCeS2", "space_group": "R-3m", "share_of_atoms": 0.333, "formation_energy_eV_per_atom": -2.094, "structure_is_from": "the Materials Project"}], "energy_above_that_mixture_meV_per_atom": 1}, "notes_on_the_results": {"notes": ["Through its 6 S, each Na shares edges with 6 Na, 2 Ce and 4 Sm, and corners with 2 Ce and 4 Sm. Through its 6 S, Ce shares edges with 6 Na and 6 Sm, and corners with 6 Na. Through its 6 S, Sm shares edges with 6 Na, 3 Ce and 3 Sm, and corners with 6 Na.", "The formation energy is relative to bcc Na, fcc Ce, rhombohedral Sm (with weak antiferromagnetic 5d moments in r²SCAN; another order or stacking of that metal may lie slightly lower) and orthorhombic S₈.", "Formation energies here have false steps from one lanthanide to the next. The energy above the hull mostly cancels these steps. r²SCAN leaves the 4f electron of trivalent Ce at the Fermi level, which can make an insulator a metal. A partly filled 4f shell has several states in r²SCAN, and a calculation can end in one that is up to 0.1 eV per atom above the lowest. These calculations overstate the lanthanides' contraction. In our r²SCAN tests against measured cells, insulators' volumes were typically 2% too large with Pr or Nd and 1 to 2% too small with Dy to Tm, against 0.5% too large with Y, La or Lu. Sm's empty 4f level may really lie below the conduction band, and narrow the gap.", "The magnetic order is undecided, since the lowest states are too close to rank with confidence. The spins lie 7.0 Å or more apart and hardly couple, so they would be paramagnetic at all but the lowest temperatures.", "The band gap is direct, at the zone-boundary point k = (0, 1, 0). Both edges of the gap belong to the majority spin. The valence bands are as high at Γ, to within 0.01 eV. Here k is in the reciprocal axes of the conventional cell."]}, "run_times": {"relaxation_and_ground_state": ["The learned potential PET-OMat, first guess at the structure, which DFT may not use (12 atoms): 7 s on 4 vCPUs (AMD EPYC).", "Our DFT code, r²SCAN single point, 3 runs (12 atoms): from 18 s (4×4×4 k-mesh, light settings) to 30 s (4×4×4 k-mesh, spin-polarised, light settings) on 4 vCPUs (Intel Xeon), summing to 78 s.", "Our DFT code, r²SCAN single point, 7 runs (spin-polarised): from 9 s (24 atoms, 32 k-points, light settings) to 86 s (24 atoms, 80 k-points) on 16 vCPUs, summing to 3.2 min.", "Our DFT code, r²SCAN relaxation (12 atoms, 4×4×4 k-mesh, spin-polarised, 6 steps): 23 s on 16 vCPUs (Intel Xeon).", "Our DFT code, r²SCAN single point, 3 runs (spin-polarised): from 37 s (12 atoms, 160 k-points) to 45 s (24 atoms, 80 k-points) on 16 vCPUs (Intel Xeon), summing to 2.1 min.", "Our DFT code, r²SCAN single point with band energies, 2 runs (12 atoms, 160 k-points, spin-polarised): 42 s (bands at 19 k-points) and 1.7 min (bands at 150 k-points) on 16 vCPUs (Intel Xeon).", "Together these used 2.3 vCPU-hours."]}}